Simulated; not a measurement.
{"formula": "NaSrVO4", "space_group": "P2_1/c", "property": "refractive index and optical absorption", "method": {"name": "r²SCAN by independent particles, moved to HSE06's gap, without excitons, local fields, phonons or spin–orbit coupling", "program": "dft", "known_error": "In our tests on 54 crystals with direct gaps over 1.2 eV, it missed the refractive index measured below the gap by 3% on average, while Abbe numbers were about a quarter too high, and absorption near the edge was often only half the measured."}, "notes": ["The onsets share the error of HSE06's gap. In our tests on 35 oxides of early transition metals to which it gave over 4 eV, HSE06's gap was always wider than the measured one, mostly an edge of absorption, by 1.0 eV on average.", "Coordinates of k are in the reciprocal axes of the conventional cell.", "The remaining notes are on the crystal's structure and ground state.", "In a chromate or an alkali metal's vanadate, the gap in r²SCAN can be too wide, as four were by 15 to 23% in our tests."], "structure": {"cell": {"a": 5.709, "b": 7.198, "c": 10.891, "beta": 116.76}, "sites": [["Na", "4e", 0.2073, 0.1715, 0.4255], ["Sr", "4e", 0.4844, 0.0053, 0.2023], ["V", "4e", 0.1503, 0.7288, 0.4204], ["O", "4e", 0.1739, 0.2429, 0.6965], ["O", "4e", 0.2171, 0.6896, 0.0807], ["O", "4e", 0.2232, 0.0008, 0.936], ["O", "4e", 0.3606, 0.6636, 0.8699]], "relaxed_in": "r²SCAN", "starting_structure": "a calculated one from the Open Quantum Materials Database"}, "values": {"refractive_index_at_long_wavelengths": 1.85, "electronic_permittivity": 3.43, "refractive_index_at_589_nm": 1.89, "refractive_index_at_589_nm_by_polarisation": {"at 23° from c": 1.89, "along b": 1.89, "at 50° from a": 1.9}, "birefringence_at_long_wavelengths": 0.01, "birefringence_at_589_nm": 0.011, "abbe_number": 31, "onset_of_direct_absorption_at_1_per_μm_eV": 5.46, "onset_above_band_gap_eV": 0.01, "onset_of_direct_absorption_at_10_per_μm_eV": 5.6, "direct_absorption_at_589_nm_per_μm": 0, "efficiency_of_an_ideal_solar_cell_0.5_μm_thick_by_direct_absorption_percent": 0.0}, "ground_state": {"method": "r²SCAN", "program": "dft", "energy_above_hull_meV_per_atom": 0, "magnetic_order": "none"}, "notes_on_the_results": {"notes": ["Every transition is moved up by 1.24 eV, which makes the least direct gap 5.45 eV, as in HSE06. That is also its band gap, to within 0.02 eV.", "The transition across r²SCAN's least direct gap, at the zone-boundary point k = (0.5, 0, 0), is weak: its Kane energy 2|p|²/m is 0.42 eV, as a mean over polarisations. The first transition at that point whose mean Kane energy is 1 eV or more lies 1.63 eV higher.", "Some polarisation reaches 1 per μm at 5.45 eV, and at 5.56 eV all of them do, a spread of 0.11 eV. The first polarisation lies at 52° from c and the last at 23° from a, 88° apart.", "Up to 12 eV, the mean ε₂, smoothed by 0.1 eV, has peaks of 5.0 at 6.0 eV, 4.2 at 7.4 eV and 6.0 at 9.0 eV."]}, "run_times": {"this_property": ["HSE06 single point with band energies (28 atoms, 18 k-points, bands at 9 k-points): 52 s on 16 vCPUs (Intel Xeon).", "r²SCAN single point with independent-particle optics (28 atoms, 40 k-points, 237 bands, k·p interpolation between the k-points): 2.3 min on 4 vCPUs (Intel Xeon).", "r²SCAN single point with independent-particle optics (28 atoms, 40 k-points, 1 k-point for the optics, 89 empty bands): 48 s on 4 vCPUs (Intel Xeon).", "Together these used 26 vCPU-minutes."]}}